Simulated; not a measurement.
{"material": "amorphous B₁O₀.₆N₀.₆ on 4H-SiC", "family": "amorphous insulators on GaN and silicon carbide", "design": {"channel": "4H-SiC", "host": "B", "guest": null, "share": 0.4, "nitrogen": 0.5}, "what": "one periodic stack of amorphous B₁O₀.₆N₀.₆ and 4H-SiC(0001), with two interfaces", "formula": "B62C120H24N42O42Si120", "method": "Quenched from the melt with the learned potential PET-MAD, and partly relaxed in r²SCAN with the channel's inner planes held. The barriers use this stack's line-up, HSE06 edges for the channel, and dielectric-dependent PBE0 edges for the vibrating glass. The channel is two mirrored halves, whose backs are capped with hydrogen and face each other across a gap.", "check_against_measurements": {"summary": "Barriers for holes were compared with 18 photoemission values from three groups, mostly of simple oxides on GaN. A change of insulator within one group's values was 0.63 eV off, against 1.03 eV for predicting no change, but among the metal oxides alone it was hardly better than predicting no change. Barriers for electrons failed the same check (1.6 eV off, no better than no change), and oxynitrides, the interface's own dipole and the other properties are unchecked.", "properties": {"barrier for holes": {"bar": "missed, with an error in a change of 0.63 eV, where 0.5 was allowed and predicting no change gives 1.03", "least_change_taken_as_resolved": "0.65 eV"}}, "failed": {"barrier for electrons": "an error in a change of 1.63 eV, against a bar of 0.50 and 1.60 for predicting no change"}}, "known_limit": "Against 12 measured cases on GaN and SiC, ten of this method's conduction edges were within about 0.8 eV, as often high as low. MgO's was about 3 eV too low, and that of an oxide of Al and Ti 1.5 eV too high. So a change in the barrier for electrons between insulators was no better than predicting none.", "caveats": ["By our own rule, a cell is partly crystallised if its cations' strongest Bragg peak is over half a perfect crystal's. Glassy ones have 0.15 to 0.4 of it, and some lie between.", "The hybrid's gaps of these glasses can miss those of real films by about 2 eV either way. Silica's is 9.9 eV against a measured 8.9 (Afanas'ev and Stesmans, 2000), and MgO's barriers on GaN are 2.3 eV for holes and 0.1 for electrons, against a measured 1.2 and 2.8 (Supardan and colleagues, 2019)."], "quench_ps": 13.8, "partly_crystallised": false, "strongest_bragg_peak_of_the_cations": 0.135, "barriers_ev": {"electrons": 3.448, "holes": 0.313}, "r2scan_gap_at_one_k_point_ev": 0.129, "largest_force_left_ev_angstrom": 0.139, "structure_from_learned_potential": {"lattice_angstrom": [[9.228, 5.328, 0.0], [-9.228, 5.328, 0.0], [0.0, 0.0, 47.242]], "sites_fractional": [["Si", 0.9974, 0.5087, 0.5814], ["Si", 0.1717, 0.8414, 0.5789], ["Si", 0.0115, 0.0031, 0.5833], ["Si", 0.1671, 0.3361, 0.5788], ["Si", 0.3149, 0.6589, 0.5804], ["Si", 0.3319, 0.1671, 0.5781], ["Si", 0.4984, 0.501, 0.5722], ["Si", 0.6567, 0.8346, 0.5813], ["Si", 0.4937, 0.9907, 0.5793], ["Si", 0.6565, 0.3239, 0.5788], ["Si", 0.8325, 0.6632, 0.5792], ["Si", 0.8363, 0.1685, 0.5801], ["C", 0.1609, 0.6704, 0.5658], ["C", 0.3363, 0.0042, 0.5652], ["C", 0.1652, 0.1686, 0.5665], ["C", 0.3322, 0.502, 0.566], ["C", 0.4909, 0.8249, 0.5661], ["C", 0.4973, 0.3339, 0.5649], ["C", 0.6667, 0.6702, 0.5681], ["C", 0.8349, 0.998, 0.5697], ["C", 0.6649, 0.161, 0.5673], ["C", 0.8263, 0.4937, 0.5668], ["C", 0.9991, 0.8336, 0.5677], ["C", 0.0007, 0.3394, 0.5678], ["Si", 0.1659, 0.6677, 0.5265], ["Si", 0.3339, 0.0003, 0.526], ["Si", 0.1653, 0.166, 0.5266], ["Si", 0.3328, 0.5007, 0.5256], ["Si", 0.498, 0.8317, 0.5266], ["Si", 0.4995, 0.3329, 0.5251], ["Si", 0.6674, 0.6684, 0.5262], ["Si", 0.834, 0.9996, 0.5279], ["Si", 0.6666, 0.1654, 0.5269], ["Si", 0.8329, 0.4986, 0.5267], ["Si", 0.0001, 0.8338, 0.5272], ["Si", 0.9998, 0.3347, 0.5271], ["C", 0.1667, 0.5, 0.5136], ["C", 0.3333, 0.8333, 0.5136], ["C", 0.1667, 1.0, 0.5136], ["C", 0.3333, 0.3333, 0.5136], ["C", 0.5, 0.6667, 0.5136], ["C", 0.5, 0.1667, 0.5136], ["C", 0.6667, 0.5, 0.5136], ["C", 0.8333, 0.8333, 0.5136], ["C", 0.6667, 1.0, 0.5136], ["C", 0.8333, 0.3333, 0.5136], ["C", 0.0, 0.6667, 0.5136], ["C", 0.0, 0.1667, 0.5136], ["Si", 0.1667, 0.5, 0.4735], ["Si", 0.3333, 0.8333, 0.4735], ["Si", 0.1667, 1.0, 0.4735], ["Si", 0.3333, 0.3333, 0.4735], ["Si", 0.5, 0.6667, 0.4735], ["Si", 0.5, 0.1667, 0.4735], ["Si", 0.6667, 0.5, 0.4735], ["Si", 0.8333, 0.8333, 0.4735], ["Si", 0.6667, 1.0, 0.4735], ["Si", 0.8333, 0.3333, 0.4735], ["Si", 0.0, 0.6667, 0.4735], ["Si", 0.0, 0.1667, 0.4735], ["C", 0.1667, 0.6667, 0.4601], ["C", 0.3333, 0.0, 0.4601], ["C", 0.1667, 0.1667, 0.4601], ["C", 0.3333, 0.5, 0.4601], ["C", 0.5, 0.8333, 0.4601], ["C", 0.5, 0.3333, 0.4601], ["C", 0.6667, 0.6667, 0.4601], ["C", 0.8333, 0.0, 0.4601], ["C", 0.6667, 0.1667, 0.4601], ["C", 0.8333, 0.5, 0.4601], ["C", 0.0, 0.8333, 0.4601], ["C", 0.0, 0.3333, 0.4601], ["Si", 0.1667, 0.6667, 0.4202], ["Si", 0.3333, 0.0, 0.4202], ["Si", 0.1667, 0.1667, 0.4202], ["Si", 0.3333, 0.5, 0.4202], ["Si", 0.5, 0.8333, 0.4202], ["Si", 0.5, 0.3333, 0.4202], ["Si", 0.6667, 0.6667, 0.4202], ["Si", 0.8333, 0.0, 0.4202], ["Si", 0.6667, 0.1667, 0.4202], ["Si", 0.8333, 0.5, 0.4202], ["Si", 0.0, 0.8333, 0.4202], ["Si", 0.0, 0.3333, 0.4202], ["C", 1.0, 0.5, 0.407], ["C", 0.1667, 0.8333, 0.407], ["C", 0.0, 0.0, 0.407], ["C", 0.1667, 0.3333, 0.407], ["C", 0.3333, 0.6667, 0.407], ["C", 0.3333, 0.1667, 0.407], ["C", 0.5, 0.5, 0.407], ["C", 0.6667, 0.8333, 0.407], ["C", 0.5, 1.0, 0.407], ["C", 0.6667, 0.3333, 0.407], ["C", 0.8333, 0.6667, 0.407], ["C", 0.8333, 0.1667, 0.407], ["Si", 1.0, 0.5, 0.3669], ["Si", 0.1667, 0.8333, 0.3669], ["Si", 0.0, 0.0, 0.3669], ["Si", 0.1667, 0.3333, 0.3669], ["Si", 0.3333, 0.6667, 0.3669], ["Si", 0.3333, 0.1667, 0.3669], ["Si", 0.5, 0.5, 0.3669], ["Si", 0.6667, 0.8333, 0.3669], ["Si", 0.5, 1.0, 0.3669], ["Si", 0.6667, 0.3333, 0.3669], ["Si", 0.8333, 0.6667, 0.3669], ["Si", 0.8333, 0.1667, 0.3669], ["C", 0.1667, 0.6667, 0.3535], ["C", 0.3333, 0.0, 0.3535], ["C", 0.1667, 0.1667, 0.3535], ["C", 0.3333, 0.5, 0.3535], ["C", 0.5, 0.8333, 0.3535], ["C", 0.5, 0.3333, 0.3535], ["C", 0.6667, 0.6667, 0.3535], ["C", 0.8333, 0.0, 0.3535], ["C", 0.6667, 0.1667, 0.3535], ["C", 0.8333, 0.5, 0.3535], ["C", 0.0, 0.8333, 0.3535], ["C", 0.0, 0.3333, 0.3535], ["H", 0.1667, 0.6667, 0.3309], ["H", 0.3333, 0.0, 0.3309], ["H", 0.1667, 0.1667, 0.3309], ["H", 0.3333, 0.5, 0.3309], ["H", 0.5, 0.8333, 0.3309], ["H", 0.5, 0.3333, 0.3309], ["H", 0.6667, 0.6667, 0.3309], ["H", 0.8333, 0.0, 0.3309], ["H", 0.6667, 0.1667, 0.3309], ["H", 0.8333, 0.5, 0.3309], ["H", 0.0, 0.8333, 0.3309], ["H", 0.0, 0.3333, 0.3309], ["Si", 0.0009, 0.5039, 0.0055], ["Si", 0.1592, 0.8382, 0.9994], ["Si", 0.9962, 0.0052, 0.0013], ["Si", 0.1681, 0.3318, 0.9994], ["Si", 0.3434, 0.6707, 0.9982], ["Si", 0.3297, 0.1707, 0.0002], ["Si", 0.506, 0.5031, 0.0005], ["Si", 0.6678, 0.8366, 0.0012], ["Si", 0.4916, 0.0048, 0.9966], ["Si", 0.6778, 0.3345, 0.9975], ["Si", 0.8325, 0.6763, 0.0027], ["Si", 0.8299, 0.1667, 0.0008], ["C", 0.1713, 0.6719, 0.0105], ["C", 0.3281, 0.0016, 0.0124], ["C", 0.1656, 0.1688, 0.0145], ["C", 0.3345, 0.4999, 0.0124], ["C", 0.5004, 0.8406, 0.0121], ["C", 0.5068, 0.3352, 0.011], ["C", 0.6659, 0.6696, 0.0152], ["C", 0.8307, 0.0028, 0.0143], ["C", 0.6638, 0.1663, 0.0121], ["C", 0.8344, 0.5055, 0.0132], ["C", 0.9989, 0.84, 0.0147], ["C", 0.0013, 0.3361, 0.0129], ["Si", 0.1685, 0.6681, 0.0531], ["Si", 0.3323, 0.0001, 0.0528], ["Si", 0.1669, 0.1669, 0.0538], ["Si", 0.3336, 0.4997, 0.0529], ["Si", 0.5001, 0.8353, 0.0527], ["Si", 0.5017, 0.3336, 0.0525], ["Si", 0.6663, 0.6672, 0.0543], ["Si", 0.8322, 0.0001, 0.0539], ["Si", 0.6651, 0.1657, 0.0527], ["Si", 0.8327, 0.5001, 0.0539], ["Si", 0.0003, 0.8357, 0.0541], ["Si", 0.0006, 0.3336, 0.0539], ["C", 0.1667, 0.5, 0.0665], ["C", 0.3333, 0.8333, 0.0665], ["C", 0.1667, 1.0, 0.0665], ["C", 0.3333, 0.3333, 0.0665], ["C", 0.5, 0.6667, 0.0665], ["C", 0.5, 0.1667, 0.0665], ["C", 0.6667, 0.5, 0.0665], ["C", 0.8333, 0.8333, 0.0665], ["C", 0.6667, 1.0, 0.0665], ["C", 0.8333, 0.3333, 0.0665], ["C", 0.0, 0.6667, 0.0665], ["C", 0.0, 0.1667, 0.0665], ["Si", 0.1667, 0.5, 0.1066], ["Si", 0.3333, 0.8333, 0.1066], ["Si", 0.1667, 1.0, 0.1066], ["Si", 0.3333, 0.3333, 0.1066], ["Si", 0.5, 0.6667, 0.1066], ["Si", 0.5, 0.1667, 0.1066], ["Si", 0.6667, 0.5, 0.1066], ["Si", 0.8333, 0.8333, 0.1066], ["Si", 0.6667, 1.0, 0.1066], ["Si", 0.8333, 0.3333, 0.1066], ["Si", 0.0, 0.6667, 0.1066], ["Si", 0.0, 0.1667, 0.1066], ["C", 0.1667, 0.6667, 0.1199], ["C", 0.3333, 0.0, 0.1199], ["C", 0.1667, 0.1667, 0.1199], ["C", 0.3333, 0.5, 0.1199], ["C", 0.5, 0.8333, 0.1199], ["C", 0.5, 0.3333, 0.1199], ["C", 0.6667, 0.6667, 0.1199], ["C", 0.8333, 0.0, 0.1199], ["C", 0.6667, 0.1667, 0.1199], ["C", 0.8333, 0.5, 0.1199], ["C", 0.0, 0.8333, 0.1199], ["C", 0.0, 0.3333, 0.1199], ["Si", 0.1667, 0.6667, 0.1599], ["Si", 0.3333, 0.0, 0.1599], ["Si", 0.1667, 0.1667, 0.1599], ["Si", 0.3333, 0.5, 0.1599], ["Si", 0.5, 0.8333, 0.1599], ["Si", 0.5, 0.3333, 0.1599], ["Si", 0.6667, 0.6667, 0.1599], ["Si", 0.8333, 0.0, 0.1599], ["Si", 0.6667, 0.1667, 0.1599], ["Si", 0.8333, 0.5, 0.1599], ["Si", 0.0, 0.8333, 0.1599], ["Si", 0.0, 0.3333, 0.1599], ["C", 1.0, 0.5, 0.1731], ["C", 0.1667, 0.8333, 0.1731], ["C", 0.0, 0.0, 0.1731], ["C", 0.1667, 0.3333, 0.1731], ["C", 0.3333, 0.6667, 0.1731], ["C", 0.3333, 0.1667, 0.1731], ["C", 0.5, 0.5, 0.1731], ["C", 0.6667, 0.8333, 0.1731], ["C", 0.5, 1.0, 0.1731], ["C", 0.6667, 0.3333, 0.1731], ["C", 0.8333, 0.6667, 0.1731], ["C", 0.8333, 0.1667, 0.1731], ["Si", 1.0, 0.5, 0.2132], ["Si", 0.1667, 0.8333, 0.2132], ["Si", 0.0, 0.0, 0.2132], ["Si", 0.1667, 0.3333, 0.2132], ["Si", 0.3333, 0.6667, 0.2132], ["Si", 0.3333, 0.1667, 0.2132], ["Si", 0.5, 0.5, 0.2132], ["Si", 0.6667, 0.8333, 0.2132], ["Si", 0.5, 1.0, 0.2132], ["Si", 0.6667, 0.3333, 0.2132], ["Si", 0.8333, 0.6667, 0.2132], ["Si", 0.8333, 0.1667, 0.2132], ["C", 0.1667, 0.6667, 0.2265], ["C", 0.3333, 0.0, 0.2265], ["C", 0.1667, 0.1667, 0.2265], ["C", 0.3333, 0.5, 0.2265], ["C", 0.5, 0.8333, 0.2265], ["C", 0.5, 0.3333, 0.2265], ["C", 0.6667, 0.6667, 0.2265], ["C", 0.8333, 0.0, 0.2265], ["C", 0.6667, 0.1667, 0.2265], ["C", 0.8333, 0.5, 0.2265], ["C", 0.0, 0.8333, 0.2265], ["C", 0.0, 0.3333, 0.2265], ["H", 0.1667, 0.6667, 0.2492], ["H", 0.3333, 0.0, 0.2492], ["H", 0.1667, 0.1667, 0.2492], ["H", 0.3333, 0.5, 0.2492], ["H", 0.5, 0.8333, 0.2492], ["H", 0.5, 0.3333, 0.2492], ["H", 0.6667, 0.6667, 0.2492], ["H", 0.8333, 0.0, 0.2492], ["H", 0.6667, 0.1667, 0.2492], ["H", 0.8333, 0.5, 0.2492], ["H", 0.0, 0.8333, 0.2492], ["H", 0.0, 0.3333, 0.2492], ["N", 0.1578, 0.6792, 0.66], ["B", 0.863, 0.5531, 0.6284], ["O", 0.9638, 0.6726, 0.6928], ["B", 0.7714, 0.5878, 0.9006], ["O", 0.6496, 0.6253, 0.6618], ["N", 0.9504, 0.5701, 0.9462], ["B", 0.0561, 0.1811, 0.8277], ["B", 0.5139, 0.852, 0.6285], ["B", 0.1364, 0.1672, 0.7294], ["N", 0.9702, 0.8426, 0.7284], ["O", 0.7194, 0.4867, 0.9219], ["N", 0.2799, 0.1238, 0.8813], ["N", 0.7059, 0.5531, 0.873], ["B", 0.4365, 0.852, 0.7605], ["N", 0.5111, 0.6756, 0.6931], ["N", 0.2483, 0.6034, 0.6148], ["N", 0.9894, 0.5427, 0.6178], ["O", 0.3184, 0.857, 0.7467], ["O", 0.8522, 0.1761, 0.6143], ["B", 0.4872, 0.2786, 0.626], ["B", 0.4718, 0.8477, 0.8897], ["B", 0.7982, 0.2583, 0.949], ["O", 0.3214, 0.567, 0.9155], ["N", 0.3184, 0.1759, 0.9636], ["B", 0.016, 0.2432, 0.7215], ["O", 0.0552, 0.2072, 0.7474], ["O", 0.8791, 0.8028, 0.8586], ["O", 0.618, 0.2342, 0.7873], ["N", 0.9798, 0.2035, 0.6618], ["N", 0.5005, 0.3743, 0.6488], ["B", 0.7917, 0.4652, 0.9431], ["O", 0.9807, 0.0798, 0.8071], ["B", 0.6287, 0.7982, 0.7551], ["B", 0.2589, 0.1391, 0.8515], ["N", 0.7292, 0.337, 0.962], ["N", 0.0708, 0.0173, 0.6189], ["B", 0.3233, 0.7944, 0.6662], ["O", 0.3754, 0.0504, 0.7864], ["O", 0.2053, 0.896, 0.7086], ["N", 0.3959, 0.6705, 0.9633], ["O", 0.343, 0.9334, 0.6582], ["O", 0.809, 0.2729, 0.9198], ["N", 0.9067, 0.2696, 0.7104], ["B", 0.289, 0.0581, 0.8059], ["N", 0.4649, 0.0319, 0.9614], ["O", 0.6564, 0.8022, 0.9667], ["B", 0.7607, 0.6688, 0.8521], ["B", 0.4982, 0.7465, 0.8422], ["B", 0.2951, 0.8518, 0.7195], ["B", 0.0568, 0.7296, 0.6703], ["B", 0.1321, 0.6154, 0.6321], ["N", 0.7365, 0.1313, 0.8387], ["B", 0.1079, 0.211, 0.6727], ["O", 0.11, 0.8191, 0.9656], ["N", 0.6811, 0.6454, 0.8262], ["B", 0.8903, 0.7249, 0.7086], ["O", 0.8247, 0.6426, 0.6135], ["B", 0.6385, 0.6606, 0.6898], ["O", 0.1951, 0.3558, 0.6131], ["B", 0.4214, 0.1806, 0.8942], ["B", 0.1588, 0.0852, 0.8999], ["O", 0.76, 0.8598, 0.7417], ["B", 0.9212, 0.3502, 0.9014], ["B", 0.6939, 0.9984, 0.8333], ["N", 0.4894, 0.911, 0.9142], ["N", 0.4471, 0.7736, 0.8661], ["B", 0.2102, 0.1445, 0.6299], ["B", 0.124, 0.937, 0.7251], ["N", 0.3502, 0.4997, 0.6525], ["B", 0.9016, 0.2475, 0.6807], ["B", 0.3357, 0.9256, 0.6292], ["O", 0.7455, 0.2912, 0.745], ["O", 0.9736, 0.0282, 0.9669], ["B", 0.5709, 0.4174, 0.8671], ["O", 0.0235, 0.9735, 0.8938], ["B", 0.4765, 0.011, 0.9299], ["N", 0.5102, 0.7969, 0.7398], ["B", 0.0663, 0.3674, 0.8607], ["B", 0.8007, 0.3136, 0.7193], ["B", 0.779, 0.3758, 0.6699], ["N", 0.4335, 0.6091, 0.8233], ["O", 0.8481, 0.6935, 0.9681], ["B", 0.0194, 0.988, 0.7952], ["B", 0.9683, 0.5578, 0.7932], ["O", 0.9172, 0.8808, 0.7782], ["B", 0.5181, 0.0935, 0.7818], ["N", 0.8581, 0.1811, 0.964], ["O", 0.0367, 0.8323, 0.6553], ["B", 0.4026, 0.1201, 0.9497], ["N", 0.1016, 0.6588, 0.8013], ["B", 0.2332, 0.6978, 0.7948], ["O", 0.8849, 0.7261, 0.9056], ["B", 0.9759, 0.704, 0.9587], ["B", 0.5253, 0.5485, 0.8315], ["B", 0.7389, 0.3301, 0.7727], ["O", 0.1957, 0.4337, 0.8744], ["O", 0.1751, 0.1715, 0.9226], ["N", 0.6446, 0.8555, 0.8294], ["N", 0.4379, 0.1219, 0.9206], ["B", 0.3613, 0.3658, 0.6553], ["O", 0.3584, 0.7943, 0.7001], ["B", 0.532, 0.6711, 0.9629], ["B", 0.9879, 0.1644, 0.9617], ["N", 0.4665, 0.9468, 0.6149], ["B", 0.2652, 0.4877, 0.6276], ["O", 0.6096, 0.2968, 0.6123], ["N", 0.8473, 0.459, 0.7838], ["O", 0.3389, 0.1151, 0.832], ["O", 0.1574, 0.1732, 0.8439], ["B", 0.2191, 0.213, 0.9498], ["N", 0.1963, 0.8704, 0.6149], ["O", 0.6204, 0.8305, 0.6154], ["N", 0.1166, 0.224, 0.7031], ["N", 0.0174, 0.2868, 0.8347], ["N", 0.8215, 0.2779, 0.66], ["N", 0.3445, 0.183, 0.6145], ["O", 0.5395, 0.2958, 0.8816], ["B", 0.9321, 0.8357, 0.8857], ["O", 0.1464, 0.9936, 0.7984], ["N", 0.9254, 0.3358, 0.8719], ["N", 0.7715, 0.4827, 0.6519], ["N", 0.4384, 0.7701, 0.6527], ["N", 0.0592, 0.4617, 0.913], ["B", 0.4685, 0.7562, 0.712], ["N", 0.2292, 0.2234, 0.6558], ["O", 0.5281, 0.5398, 0.9659], ["O", 0.7501, 0.3702, 0.6985], ["B", 0.6433, 0.4982, 0.6546], ["B", 0.4562, 0.6813, 0.7957], ["N", 0.3682, 0.737, 0.7852], ["O", 0.2021, 0.67, 0.9412], ["B", 0.0937, 0.8995, 0.6303], ["B", 0.3126, 0.6408, 0.9387], ["O", 0.4796, 0.4254, 0.8473], ["B", 0.1954, 0.4886, 0.9006], ["B", 0.6659, 0.7569, 0.8106], ["O", 0.1876, 0.077, 0.7351], ["B", 0.8834, 0.8646, 0.7504], ["B", 0.069, 0.5647, 0.9331], ["O", 0.5475, 0.9942, 0.7706], ["N", 0.1411, 0.2832, 0.9631], ["B", 0.8703, 0.2415, 0.8469], ["B", 0.8886, 0.2219, 0.6409], ["O", 0.7417, 0.6682, 0.7078], ["B", 0.4386, 0.6447, 0.6648], ["N", 0.5991, 0.7318, 0.7824]]}, "structure_after_r2scan": {"lattice_angstrom": [[9.228, 5.328, 0.0], [-9.228, 5.328, 0.0], [0.0, 0.0, 47.242]], "sites_fractional": [["Si", 0.9996, 0.5064, 0.5818], ["Si", 0.1738, 0.8394, 0.5798], ["Si", 0.0126, 0.0011, 0.584], ["Si", 0.1676, 0.3334, 0.5792], ["Si", 0.3168, 0.6565, 0.581], ["Si", 0.3336, 0.1652, 0.5787], ["Si", 0.4999, 0.4995, 0.5728], ["Si", 0.6588, 0.8333, 0.5814], ["Si", 0.4956, 0.9888, 0.5802], ["Si", 0.659, 0.3232, 0.5791], ["Si", 0.8339, 0.6612, 0.58], ["Si", 0.838, 0.1669, 0.5808], ["C", 0.1632, 0.6691, 0.5661], ["C", 0.3377, 0.0023, 0.5656], ["C", 0.1665, 0.1668, 0.5667], ["C", 0.3328, 0.4997, 0.5661], ["C", 0.493, 0.8239, 0.5661], ["C", 0.4991, 0.3324, 0.5651], ["C", 0.6686, 0.669, 0.5682], ["C", 0.8362, 0.997, 0.5696], ["C", 0.6667, 0.1601, 0.5676], ["C", 0.8281, 0.4928, 0.5669], ["C", 0.0004, 0.8317, 0.5681], ["C", 0.0017, 0.3373, 0.5678], ["Si", 0.1663, 0.6677, 0.5268], ["Si", 0.3341, 0.9999, 0.5264], ["Si", 0.1654, 0.1657, 0.5269], ["Si", 0.3332, 0.5005, 0.5259], ["Si", 0.4982, 0.8316, 0.5269], ["Si", 0.4997, 0.3328, 0.5254], ["Si", 0.6674, 0.6679, 0.5265], ["Si", 0.8343, 0.9993, 0.5282], ["Si", 0.6669, 0.165, 0.5272], ["Si", 0.8332, 0.4983, 0.527], ["Si", 0.0003, 0.8334, 0.5276], ["Si", 0.9999, 0.3343, 0.5274], ["C", 0.1667, 0.5, 0.5136], ["C", 0.3333, 0.8333, 0.5136], ["C", 0.1667, 1.0, 0.5136], ["C", 0.3333, 0.3333, 0.5136], ["C", 0.5, 0.6667, 0.5136], ["C", 0.5, 0.1667, 0.5136], ["C", 0.6667, 0.5, 0.5136], ["C", 0.8333, 0.8333, 0.5136], ["C", 0.6667, 1.0, 0.5136], ["C", 0.8333, 0.3333, 0.5136], ["C", 0.0, 0.6667, 0.5136], ["C", 0.0, 0.1667, 0.5136], ["Si", 0.1667, 0.5, 0.4735], ["Si", 0.3333, 0.8333, 0.4735], ["Si", 0.1667, 1.0, 0.4735], ["Si", 0.3333, 0.3333, 0.4735], ["Si", 0.5, 0.6667, 0.4735], ["Si", 0.5, 0.1667, 0.4735], ["Si", 0.6667, 0.5, 0.4735], ["Si", 0.8333, 0.8333, 0.4735], ["Si", 0.6667, 1.0, 0.4735], ["Si", 0.8333, 0.3333, 0.4735], ["Si", 0.0, 0.6667, 0.4735], ["Si", 0.0, 0.1667, 0.4735], ["C", 0.1667, 0.6667, 0.4601], ["C", 0.3333, 0.0, 0.4601], ["C", 0.1667, 0.1667, 0.4601], ["C", 0.3333, 0.5, 0.4601], ["C", 0.5, 0.8333, 0.4601], ["C", 0.5, 0.3333, 0.4601], ["C", 0.6667, 0.6667, 0.4601], ["C", 0.8333, 0.0, 0.4601], ["C", 0.6667, 0.1667, 0.4601], ["C", 0.8333, 0.5, 0.4601], ["C", 0.0, 0.8333, 0.4601], ["C", 0.0, 0.3333, 0.4601], ["Si", 0.1667, 0.6667, 0.4202], ["Si", 0.3333, 0.0, 0.4202], ["Si", 0.1667, 0.1667, 0.4202], ["Si", 0.3333, 0.5, 0.4202], ["Si", 0.5, 0.8333, 0.4202], ["Si", 0.5, 0.3333, 0.4202], ["Si", 0.6667, 0.6667, 0.4202], ["Si", 0.8333, 0.0, 0.4202], ["Si", 0.6667, 0.1667, 0.4202], ["Si", 0.8333, 0.5, 0.4202], ["Si", 0.0, 0.8333, 0.4202], ["Si", 0.0, 0.3333, 0.4202], ["C", 1.0, 0.5, 0.407], ["C", 0.1667, 0.8333, 0.407], ["C", 0.0, 0.0, 0.407], ["C", 0.1667, 0.3333, 0.407], ["C", 0.3333, 0.6667, 0.407], ["C", 0.3333, 0.1667, 0.407], ["C", 0.5, 0.5, 0.407], ["C", 0.6667, 0.8333, 0.407], ["C", 0.5, 1.0, 0.407], ["C", 0.6667, 0.3333, 0.407], ["C", 0.8333, 0.6667, 0.407], ["C", 0.8333, 0.1667, 0.407], ["Si", 1.0, 0.5, 0.3669], ["Si", 0.1667, 0.8333, 0.3669], ["Si", 0.0, 0.0, 0.3669], ["Si", 0.1667, 0.3333, 0.3669], ["Si", 0.3333, 0.6667, 0.3669], ["Si", 0.3333, 0.1667, 0.3669], ["Si", 0.5, 0.5, 0.3669], ["Si", 0.6667, 0.8333, 0.3669], ["Si", 0.5, 1.0, 0.3669], ["Si", 0.6667, 0.3333, 0.3669], ["Si", 0.8333, 0.6667, 0.3669], ["Si", 0.8333, 0.1667, 0.3669], ["C", 0.1667, 0.6667, 0.3535], ["C", 0.3333, 0.0, 0.3535], ["C", 0.1667, 0.1667, 0.3535], ["C", 0.3333, 0.5, 0.3535], ["C", 0.5, 0.8333, 0.3535], ["C", 0.5, 0.3333, 0.3535], ["C", 0.6667, 0.6667, 0.3535], ["C", 0.8333, 0.0, 0.3535], ["C", 0.6667, 0.1667, 0.3535], ["C", 0.8333, 0.5, 0.3535], ["C", 0.0, 0.8333, 0.3535], ["C", 0.0, 0.3333, 0.3535], ["H", 0.1667, 0.6667, 0.3309], ["H", 0.3333, 0.0, 0.3309], ["H", 0.1667, 0.1667, 0.3309], ["H", 0.3333, 0.5, 0.3309], ["H", 0.5, 0.8333, 0.3309], ["H", 0.5, 0.3333, 0.3309], ["H", 0.6667, 0.6667, 0.3309], ["H", 0.8333, 0.0, 0.3309], ["H", 0.6667, 0.1667, 0.3309], ["H", 0.8333, 0.5, 0.3309], ["H", 0.0, 0.8333, 0.3309], ["H", 0.0, 0.3333, 0.3309], ["Si", 0.9975, 0.5068, 0.9988], ["Si", 0.1623, 0.838, 0.0005], ["Si", 0.9966, 0.0001, 0.0015], ["Si", 0.1669, 0.329, 0.9986], ["Si", 0.3409, 0.6692, 0.9974], ["Si", 0.3313, 0.1685, 0.0003], ["Si", 0.5043, 0.5019, 0.0001], ["Si", 0.6672, 0.8343, 0.001], ["Si", 0.4916, 0.999, 0.9983], ["Si", 0.6782, 0.3302, 0.9987], ["Si", 0.8307, 0.6718, 0.0027], ["Si", 0.8318, 0.1638, 0.0011], ["C", 0.1697, 0.6699, 0.0105], ["C", 0.3294, 0.0013, 0.0134], ["C", 0.166, 0.1665, 0.0144], ["C", 0.3331, 0.498, 0.0123], ["C", 0.4999, 0.8369, 0.0129], ["C", 0.5065, 0.3342, 0.0112], ["C", 0.6656, 0.6678, 0.015], ["C", 0.8315, 0.9993, 0.0146], ["C", 0.6641, 0.1617, 0.0131], ["C", 0.8336, 0.5035, 0.0136], ["C", 0.998, 0.8362, 0.0151], ["C", 0.0012, 0.3384, 0.0116], ["Si", 0.1676, 0.6667, 0.0523], ["Si", 0.3322, 0.9999, 0.0532], ["Si", 0.1668, 0.1665, 0.0536], ["Si", 0.3328, 0.4991, 0.0525], ["Si", 0.5001, 0.8346, 0.0528], ["Si", 0.5018, 0.3338, 0.0525], ["Si", 0.6665, 0.6668, 0.054], ["Si", 0.8321, 0.9993, 0.0539], ["Si", 0.6656, 0.165, 0.053], ["Si", 0.8333, 0.5, 0.0534], ["Si", 0.9999, 0.8347, 0.0541], ["Si", 0.001, 0.3355, 0.0526], ["C", 0.1667, 0.5, 0.0665], ["C", 0.3333, 0.8333, 0.0665], ["C", 0.1667, 1.0, 0.0665], ["C", 0.3333, 0.3333, 0.0665], ["C", 0.5, 0.6667, 0.0665], ["C", 0.5, 0.1667, 0.0665], ["C", 0.6667, 0.5, 0.0665], ["C", 0.8333, 0.8333, 0.0665], ["C", 0.6667, 1.0, 0.0665], ["C", 0.8333, 0.3333, 0.0665], ["C", 0.0, 0.6667, 0.0665], ["C", 0.0, 0.1667, 0.0665], ["Si", 0.1667, 0.5, 0.1066], ["Si", 0.3333, 0.8333, 0.1066], ["Si", 0.1667, 1.0, 0.1066], ["Si", 0.3333, 0.3333, 0.1066], ["Si", 0.5, 0.6667, 0.1066], ["Si", 0.5, 0.1667, 0.1066], ["Si", 0.6667, 0.5, 0.1066], ["Si", 0.8333, 0.8333, 0.1066], ["Si", 0.6667, 1.0, 0.1066], ["Si", 0.8333, 0.3333, 0.1066], ["Si", 0.0, 0.6667, 0.1066], ["Si", 0.0, 0.1667, 0.1066], ["C", 0.1667, 0.6667, 0.1199], ["C", 0.3333, 0.0, 0.1199], ["C", 0.1667, 0.1667, 0.1199], ["C", 0.3333, 0.5, 0.1199], ["C", 0.5, 0.8333, 0.1199], ["C", 0.5, 0.3333, 0.1199], ["C", 0.6667, 0.6667, 0.1199], ["C", 0.8333, 0.0, 0.1199], ["C", 0.6667, 0.1667, 0.1199], ["C", 0.8333, 0.5, 0.1199], ["C", 0.0, 0.8333, 0.1199], ["C", 0.0, 0.3333, 0.1199], ["Si", 0.1667, 0.6667, 0.1599], ["Si", 0.3333, 0.0, 0.1599], ["Si", 0.1667, 0.1667, 0.1599], ["Si", 0.3333, 0.5, 0.1599], ["Si", 0.5, 0.8333, 0.1599], ["Si", 0.5, 0.3333, 0.1599], ["Si", 0.6667, 0.6667, 0.1599], ["Si", 0.8333, 0.0, 0.1599], ["Si", 0.6667, 0.1667, 0.1599], ["Si", 0.8333, 0.5, 0.1599], ["Si", 0.0, 0.8333, 0.1599], ["Si", 0.0, 0.3333, 0.1599], ["C", 1.0, 0.5, 0.1731], ["C", 0.1667, 0.8333, 0.1731], ["C", 0.0, 0.0, 0.1731], ["C", 0.1667, 0.3333, 0.1731], ["C", 0.3333, 0.6667, 0.1731], ["C", 0.3333, 0.1667, 0.1731], ["C", 0.5, 0.5, 0.1731], ["C", 0.6667, 0.8333, 0.1731], ["C", 0.5, 1.0, 0.1731], ["C", 0.6667, 0.3333, 0.1731], ["C", 0.8333, 0.6667, 0.1731], ["C", 0.8333, 0.1667, 0.1731], ["Si", 1.0, 0.5, 0.2132], ["Si", 0.1667, 0.8333, 0.2132], ["Si", 0.0, 0.0, 0.2132], ["Si", 0.1667, 0.3333, 0.2132], ["Si", 0.3333, 0.6667, 0.2132], ["Si", 0.3333, 0.1667, 0.2132], ["Si", 0.5, 0.5, 0.2132], ["Si", 0.6667, 0.8333, 0.2132], ["Si", 0.5, 1.0, 0.2132], ["Si", 0.6667, 0.3333, 0.2132], ["Si", 0.8333, 0.6667, 0.2132], ["Si", 0.8333, 0.1667, 0.2132], ["C", 0.1667, 0.6667, 0.2265], ["C", 0.3333, 0.0, 0.2265], ["C", 0.1667, 0.1667, 0.2265], ["C", 0.3333, 0.5, 0.2265], ["C", 0.5, 0.8333, 0.2265], ["C", 0.5, 0.3333, 0.2265], ["C", 0.6667, 0.6667, 0.2265], ["C", 0.8333, 0.0, 0.2265], ["C", 0.6667, 0.1667, 0.2265], ["C", 0.8333, 0.5, 0.2265], ["C", 0.0, 0.8333, 0.2265], ["C", 0.0, 0.3333, 0.2265], ["H", 0.1667, 0.6667, 0.2492], ["H", 0.3333, 0.0, 0.2492], ["H", 0.1667, 0.1667, 0.2492], ["H", 0.3333, 0.5, 0.2492], ["H", 0.5, 0.8333, 0.2492], ["H", 0.5, 0.3333, 0.2492], ["H", 0.6667, 0.6667, 0.2492], ["H", 0.8333, 0.0, 0.2492], ["H", 0.6667, 0.1667, 0.2492], ["H", 0.8333, 0.5, 0.2492], ["H", 0.0, 0.8333, 0.2492], ["H", 0.0, 0.3333, 0.2492], ["N", 0.1619, 0.672, 0.6605], ["B", 0.8663, 0.5494, 0.6292], ["O", 0.9748, 0.668, 0.6939], ["B", 0.8143, 0.582, 0.9014], ["O", 0.6548, 0.6215, 0.6605], ["N", 0.9731, 0.5548, 0.9575], ["B", 0.0756, 0.1766, 0.83], ["B", 0.517, 0.8477, 0.629], ["B", 0.1321, 0.1509, 0.7306], ["N", 0.9732, 0.8288, 0.7306], ["O", 0.7661, 0.4865, 0.9237], ["N", 0.3065, 0.1272, 0.8814], ["N", 0.7386, 0.5465, 0.875], ["B", 0.4214, 0.802, 0.7622], ["N", 0.5181, 0.6658, 0.6926], ["N", 0.2491, 0.595, 0.615], ["N", 0.9924, 0.5396, 0.6183], ["O", 0.297, 0.7979, 0.7489], ["O", 0.857, 0.1719, 0.6147], ["B", 0.4909, 0.2763, 0.6266], ["B", 0.4637, 0.8334, 0.8916], ["B", 0.8013, 0.2449, 0.95], ["O", 0.34, 0.5996, 0.9139], ["N", 0.3248, 0.1704, 0.9635], ["B", 0.0115, 0.2255, 0.7222], ["O", 0.0492, 0.1901, 0.7482], ["O", 0.9062, 0.7953, 0.8599], ["O", 0.6089, 0.1878, 0.7872], ["N", 0.9842, 0.1976, 0.6622], ["N", 0.5048, 0.3675, 0.65], ["B", 0.8155, 0.4574, 0.9473], ["O", 0.9924, 0.0699, 0.8108], ["B", 0.6212, 0.7604, 0.7572], ["B", 0.2843, 0.1372, 0.8513], ["N", 0.7352, 0.3258, 0.964], ["N", 0.0747, 0.013, 0.6193], ["B", 0.3283, 0.7862, 0.6676], ["O", 0.3648, 0.0071, 0.7871], ["O", 0.2155, 0.8868, 0.7124], ["N", 0.3916, 0.675, 0.9629], ["O", 0.3458, 0.9248, 0.6595], ["O", 0.8222, 0.2683, 0.9216], ["N", 0.9061, 0.2574, 0.711], ["B", 0.2894, 0.0287, 0.8071], ["N", 0.4611, 0.0167, 0.9632], ["O", 0.6536, 0.8001, 0.9667], ["B", 0.786, 0.6615, 0.8539], ["B", 0.5179, 0.7506, 0.8439], ["B", 0.29, 0.8223, 0.7219], ["B", 0.0623, 0.7232, 0.6711], ["B", 0.1349, 0.6092, 0.6327], ["N", 0.7535, 0.1235, 0.8429], ["B", 0.1099, 0.2012, 0.6737], ["O", 0.1129, 0.8247, 0.9667], ["N", 0.6989, 0.6399, 0.8293], ["B", 0.897, 0.7171, 0.7094], ["O", 0.8266, 0.6387, 0.6142], ["B", 0.6461, 0.6535, 0.689], ["O", 0.1943, 0.348, 0.6135], ["B", 0.4434, 0.1747, 0.8948], ["B", 0.1834, 0.0855, 0.8996], ["O", 0.7523, 0.826, 0.7437], ["B", 0.9393, 0.3502, 0.9043], ["B", 0.7149, 0.9942, 0.8349], ["N", 0.4528, 0.8601, 0.9199], ["N", 0.4651, 0.7941, 0.8661], ["B", 0.2141, 0.1425, 0.6306], ["B", 0.1283, 0.9239, 0.7278], ["N", 0.3556, 0.4937, 0.6522], ["B", 0.905, 0.2403, 0.6813], ["B", 0.3378, 0.9196, 0.6306], ["O", 0.7422, 0.2784, 0.7455], ["O", 0.9753, 0.0166, 0.967], ["B", 0.6012, 0.4123, 0.8702], ["O", 0.0526, 0.9661, 0.8946], ["B", 0.4657, 0.9869, 0.9327], ["N", 0.4976, 0.7499, 0.7418], ["B", 0.0832, 0.3636, 0.8639], ["B", 0.7992, 0.3004, 0.72], ["B", 0.7823, 0.3687, 0.6706], ["N", 0.4501, 0.6027, 0.8291], ["O", 0.8529, 0.6862, 0.9679], ["B", 0.0241, 0.9751, 0.7979], ["B", 0.9683, 0.5011, 0.7985], ["O", 0.9177, 0.8759, 0.7801], ["B", 0.5067, 0.0487, 0.7818], ["N", 0.8579, 0.1664, 0.9647], ["O", 0.043, 0.8292, 0.6566], ["B", 0.408, 0.1118, 0.9502], ["N", 0.0988, 0.6062, 0.8076], ["B", 0.2287, 0.65, 0.7986], ["O", 0.9328, 0.7181, 0.906], ["B", 0.9856, 0.7031, 0.9612], ["B", 0.5457, 0.544, 0.8362], ["B", 0.7349, 0.2889, 0.7748], ["O", 0.2115, 0.4345, 0.8776], ["O", 0.1909, 0.1718, 0.9218], ["N", 0.6603, 0.8503, 0.8303], ["N", 0.4483, 0.1065, 0.9215], ["B", 0.3659, 0.3603, 0.6558], ["O", 0.3614, 0.7786, 0.7012], ["B", 0.5246, 0.6707, 0.9624], ["B", 0.9884, 0.1515, 0.9613], ["N", 0.4678, 0.9421, 0.6156], ["B", 0.2678, 0.4801, 0.6279], ["O", 0.6129, 0.2943, 0.6124], ["N", 0.8446, 0.4027, 0.7898], ["O", 0.3521, 0.0957, 0.8321], ["O", 0.1907, 0.1805, 0.8433], ["B", 0.2253, 0.2075, 0.9493], ["N", 0.1993, 0.8669, 0.6159], ["O", 0.6241, 0.8279, 0.6154], ["N", 0.1138, 0.2068, 0.704], ["N", 0.0336, 0.2772, 0.8386], ["N", 0.8251, 0.2715, 0.6605], ["N", 0.3482, 0.1834, 0.6149], ["O", 0.5695, 0.2897, 0.8849], ["B", 0.9677, 0.8279, 0.8863], ["O", 0.1446, 0.9679, 0.8016], ["N", 0.9429, 0.3338, 0.875], ["N", 0.7767, 0.4778, 0.6527], ["N", 0.4432, 0.764, 0.653], ["N", 0.0745, 0.4649, 0.9167], ["B", 0.468, 0.7326, 0.7131], ["N", 0.2332, 0.2179, 0.6567], ["O", 0.522, 0.5392, 0.9659], ["O", 0.753, 0.3617, 0.6992], ["B", 0.6482, 0.493, 0.6549], ["B", 0.462, 0.6554, 0.7997], ["N", 0.3636, 0.6958, 0.7882], ["O", 0.2109, 0.6971, 0.9391], ["B", 0.0958, 0.894, 0.6313], ["B", 0.3479, 0.7056, 0.9344], ["O", 0.5051, 0.4209, 0.852], ["B", 0.2128, 0.5016, 0.9026], ["B", 0.6822, 0.7471, 0.8124], ["O", 0.1874, 0.0651, 0.7371], ["B", 0.8829, 0.8472, 0.7523], ["B", 0.0908, 0.5698, 0.9368], ["O", 0.5335, 0.9482, 0.7706], ["N", 0.1411, 0.2707, 0.9629], ["B", 0.8878, 0.2342, 0.8505], ["B", 0.8927, 0.2165, 0.6416], ["O", 0.7494, 0.6585, 0.7065], ["B", 0.4479, 0.6398, 0.6645], ["N", 0.6011, 0.7056, 0.7855]]}, "definitions": "The barrier for holes is the channel's valence edge less the insulator's, and that for electrons is the insulator's conduction edge less the channel's. By our own rule, the glass's valence edge passes over one filled level for every 20 anions, which in oxides usually puts it 0.2 to 0.7 eV under the highest, and with nitrogen can put it further. Its conduction edge passes over up to as many empty levels that are spread over fewer than ten atoms.", "run_times": ["r²SCAN and HSE06 on the channel's crystal (8 atoms): 8 s on 16 vCPUs (Intel Xeon).", "melt, quench and vibrations of the glass with PET-MAD, 6 runs (143 atoms): 3,389 to 4,560 s each on 4 vCPUs (AMD EPYC).", "r²SCAN relaxation of the glass in the DFT code, 6 runs (143 atoms): 222 to 706 s each on 16 vCPUs (AMD EPYC).", "levels of the glass in the DFT code, once with HSE06 and twice with dielectric-dependent PBE0, 6 runs (143 atoms): 237 to 457 s each on 16 vCPUs (AMD EPYC, Intel Xeon).", "melt and quench of the insulator on the channel with PET-MAD, 10 runs (314 atoms): 1,373 to 3,285 s each on 16 vCPUs (AMD EPYC).", "r²SCAN relaxation of the stack in the DFT code, 10 runs (410 atoms): 186 to 609 s each on 16 vCPUs (Intel Xeon)."]}